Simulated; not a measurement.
{"formula": "Fr2Pu2O7", "space_group": "C2/m", "property": "magnetic ground state among collinear orders", "method": {"name": "r²SCAN", "program": "dft", "known_error": "On compounds of Ce, Yb and the actinides in our tests, it told rightly whether a magnet has a net moment or is an antiferromagnet in 29 of 41, and gave moments to 30 of 43 that have no magnetic order."}, "notes": ["The moments are spins alone, and a site's is that within a sphere whose radius is about 0.4 of its atom's shortest bond.", "A label such as O1 counts that element's sites, in the structure's order.", "The values with spin–orbit coupling rest on a further run, with no atom moved and the spins started along c. All the others leave it out. A small change in an actinide's spin doesn't show that the coupling matters little.", "Nearly all the compounds of Fr from which the hull is built are copies of like elements' compounds, so a missing competing phase is likelier than usual.", "A partly filled 5f shell has several states in r²SCAN, and a calculation can end in one that is up to 0.1 eV per atom above the lowest, with another gap and another ranking of the magnetic orders.", "The moments on plutonium are the spins alone, without the orbital moment, which opposes the spin and is usually as large or larger. The real moments on plutonium, and their order, may be quite different, or they may vanish.", "r²SCAN puts the filled 5f levels of plutonium too high and the empty ones too low, so the real gap may be much wider than r²SCAN's, as it was by 1.5 to 2 eV in our tests of three dioxides.", "With spin–orbit coupling a gap in r²SCAN is usually too narrow, so it needn't be nearer the real one than the gap without."], "caution": "Some of these results are doubtful; see the notes after them.", "values": {"magnetic_order": "ferromagnetic", "kind_of_order_is_decided_in_this_method": false, "net_moment_μB_per_formula_unit": 4.0, "magnetisation_T": 0.21, "site_moments_μB": {"Pu": 1.74, "O1": -0.03, "O2": -0.1, "O3": -0.1, "O4": -0.07}, "with_spin_orbit": {"sizes_of_spin_moments_μB": {"Pu": 1.63}, "net_spin_moment_μB_per_formula_unit": 3.81}, "without_it_on_the_same_k_points": {"sizes_of_spin_moments_μB": {"Pu": 1.74}, "net_spin_moment_μB_per_formula_unit": 4.0}, "list_of_orders_from_another_structure_or_filling": [{"order": "spins opposed in half of the Pu–Pu pairs at 3.53 Å, all at 4.34 Å, all at 4.43 Å and all at 6.97 Å", "energy_meV_per_magnetic_atom": -70}, {"order": "spins opposed in half of the Pu–Pu pairs at 3.53 Å, all at 4.34 Å, all at 4.43 Å and none at 6.97 Å", "energy_meV_per_magnetic_atom": -70}, {"order": "spins opposed in half of the Pu–Pu pairs at 3.53 Å, none at 4.34 Å, all at 4.43 Å and all at 6.97 Å", "energy_meV_per_magnetic_atom": -67}, {"order": "spins opposed in half of the Pu–Pu pairs at 3.53 Å, none at 4.34 Å, all at 4.43 Å and none at 6.97 Å", "energy_meV_per_magnetic_atom": -67}, {"order": "parallel spins", "energy_meV_per_magnetic_atom": 0}]}, "structure": {"cell": {"a": 14.293, "b": 4.412, "c": 7.614, "beta": 114.18}, "sites": [["Fr", "4i", 0.4046, 0, 0.6162], ["Pu", "4i", 0.1509, 0, 0.9918], ["O", "2a", 0, 0, 0], ["O", "4i", 0.0931, 0, 0.7309], ["O", "4i", 0.2066, 0, 0.2525], ["O", "4i", 0.3119, 0, 0.0025]], "relaxed_in": "r²SCAN", "starting_structure": "a guess, made by putting other elements into another crystal's structure, with its cell estimated from like compounds, by learned potentials and a fit to DFT's volumes"}, "ground_state": {"method": "r²SCAN", "program": "dft", "energy_above_hull_meV_per_atom": 0}, "notes_on_the_results": {"notes": ["By their coarse meshes of k-points, the list's energies can be several meV off.", "The magnetic order is undecided, since an order that lay near or below parallel spins in rougher runs has no final run on this structure. The values are for the lowest that has one. The pairs that O bridges at over 140° are Pu–O–Pu at 4.37 Å (180°) and 4.41 Å (154°).", "This is the lowest state found from 13 collinear starts. The list's distances and energies, per Pu, are from rougher runs with fewer k-points, on the structure to which parallel spins first relaxed. With the two compared states relaxed and with the full k-points, the best other state lies 13.0 meV per Pu higher. The gap depends on the magnetic order: on the k-points of the final runs in r²SCAN, an order with opposed spins at +13.0 meV per Pu has a gap about 0.4 eV wider than the given order's. The list leaves out further states, from −28 up. In the list, the state at 0 is a metal.", "Parallel spins gain 92 meV per Pu by a distortion that changes the crystal's symmetry, to which an opposed order led. Much of that gain may come from another filling of the f orbitals, and not from the atoms' moves.", "A distortion to a lower symmetry strains the crystal by up to 0.3% and shifts atoms by up to 0.03 Å, which is averaged out in the structure that is given.", "Another order, which lay 28 meV per Pu below parallel spins in the rougher runs, has no final run on this state's structure. So their lead may be smaller.", "The list is from before parallel spins gained 92 meV per Pu, so its differences hold much of that gain, and aren't couplings of the spins."]}}